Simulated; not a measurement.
{"material": "amorphous Si₆₀Al₂₃Ca₁₇ oxynitride with 59% N", "nominal_atomic_percent": {"Al": 9.9, "Ca": 7.31, "N": 33.62, "O": 23.36, "Si": 25.81}, "how_its_cells_were_made": "The learned potential PET-MAD-S 1.6 cooled 6 melts of about 101 atoms (starting temperature 3600 to 4300 K) at 79 to 95 K/ps, with its pressure corrected to DFT's, to 45% of their starting temperature, and then to 300 K in a few ps. VASP, in r²SCAN+rVV10 without spin, then relaxed each glass's atoms and volume at 0 K. Springs kept the hot anions from pairing. So fast a quench leaves more disorder than a real glass has, and the composition may really crystallise or unmix.", "cells": 6, "density": {"method": "The volume that VASP's r²SCAN+rVV10 gave after the learned potential's quench.", "known_error": "It was 4% from the measured density (root mean square) in 45 oxide glasses and dense films.", "g_per_cm3": 2.95}, "thermal_conductivity": {"method": "Calculated by the harmonic theory of Allen and Feldman, in r²SCAN+rVV10 without spin, by our plane-wave PAW DFT code. That relaxed each cell's atoms again at its volume, to 0.003 eV/Å, and found its force constants by perturbation theory, at 500 eV and Γ. They were interpolated to 4×4×4 wavevectors, with the long-ranged forces of the Born charges. A mode's diffusivity sums its couplings to the others by the heat flux, and we gave that sum's delta function a Gaussian's standard deviation of 1.5 to 1.6 meV, which is four spacings of the lower half of the modes. The modes have Bose–Einstein statistics, and the structure is frozen at every temperature. Anharmonicity, the long free paths of sound waves, any electrons' heat and a film's interfaces are left out.", "known_error": "It usually reads low, and it failed its check on films. For about 55 bulk oxide glasses at room temperature, it gave a median 0.8 of the measured value, and 0.65 to 1.1 for eight in ten. About a quarter of those were measured as diffusivities, which we multiplied by our own heat capacities. For 19 oxide and nitride films the median was 0.8 too, but that range was 0.5 to 1.6, and it predicted the changes between one laboratory's films no better than assuming none. In–Zn and In–Ga–Zn oxides read 0.45 to 0.75, and no oxide of Hf or Zr could be checked. Other temperatures are nearly unchecked, and the cold values can be much lower still, as Si₃N₄'s was at 100 K.", "numerical_tests": "In tests on three to fourteen oxide cells each, other k-points, a higher cutoff or HSE06 moved the value at 300 K by under 2%. Twice the atoms moved Al₂O₃'s by 2%, and SiO₂'s by −1 ± 8%. VASP's force constants, with our own sum, agreed within 3% in two cells.", "cautions": ["Some of these results are doubtful; see the notes after them."], "at_300_k_w_per_m_k": 1.11, "its_standard_error_over_the_cells": 0.03, "by_cell_at_300_k_w_per_m_k": {"1": 1.05, "2": 1.11, "3": 1.11, "4": 1.05, "5": 1.24, "6": 1.09}, "thermal_diffusivity_at_300_k_mm2_per_s": 0.526, "by_temperature_w_per_m_k": {"100 K": 0.454, "150 K": 0.697, "200 K": 0.878, "250 K": 1.01, "300 K": 1.11, "400 K": 1.24, "500 K": 1.32, "600 K": 1.37}, "notes_on_the_results": {"cautions": ["In cells 1 and 5, halving or doubling the Gaussian changes the value at 100 K by 10 to 11%."]}}, "minimum_thermal_conductivity": {"method": "Cahill and Pohl's formula, for comparison, with the speeds of sound from Voigt's averages of VASP's r²SCAN+rVV10 elastic constants. For those a learned potential proposed how the ions follow a strain.", "known_error": "For about 75 oxides and nitrides, the value at 300 K was a median 1.0 times the measured one, and 0.7 to 1.6 for eight in ten. Such cells' Young's moduli average about a fifth under the measured ones, so the speeds are probably a tenth low.", "longitudinal_and_transverse_speeds_km_per_s": [8.09, 4.6], "at_300_k_w_per_m_k": 1.4, "at_high_temperature_w_per_m_k": 1.8}, "thermodynamics": {"method": "Our harmonic sums over the same r²SCAN+rVV10 modes of our DFT code, at constant volume.", "known_error": "They weren't checked against measurements. They leave out anharmonicity, expansion, the glass transition and the configurational entropy.", "heat_capacity_j_per_g_k": {"100 K": 0.215, "150 K": 0.369, "200 K": 0.505, "250 K": 0.619, "300 K": 0.714, "400 K": 0.852, "500 K": 0.941, "600 K": 1.0}, "vibrational_entropy_at_300_k_j_per_k_and_mole_of_atoms": 12.8, "zero_point_energy_mev_per_atom": 98.8}, "vibrations": {"method": "Our sums over the same harmonic r²SCAN+rVV10 modes and Allen–Feldman diffusivities of our DFT code, with the cells pooled. A participation ratio is 1 where all atoms share a mode's energy equally.", "known_error": "They weren't checked against measurements. In four cells of various glasses, VASP's wavenumbers agreed within about 5 cm⁻¹ (root mean square). So small a cell describes the lowest band poorly, and overstates a localised mode's participation ratio.", "columns": ["per cent of the modes", "their mean diffusivity in mm²/s", "per cent of the conductivity at 300 K", "their mean participation ratio at Γ", "per cent of the infrared intensity at Γ, by the Born charges of every cell"], "by_wavenumber_per_cm": {"0 to 100": [2.7, 1.159, 9.6, 0.15, 0.5], "100 to 200": [11.0, 0.702, 23.1, 0.31, 1.9], "200 to 300": [13.4, 0.637, 23.7, 0.45, 3.2], "300 to 400": [13.4, 0.542, 18.1, 0.47, 4.7], "400 to 500": [11.7, 0.448, 11.4, 0.45, 7.5], "500 to 600": [8.8, 0.357, 5.7, 0.39, 7.1], "600 to 700": [8.5, 0.265, 3.3, 0.34, 8.8], "700 to 800": [7.6, 0.196, 1.8, 0.25, 15.2], "800 to 900": [7.8, 0.198, 1.4, 0.21, 22.5], "900 to 1000": [7.2, 0.222, 1.1, 0.18, 14.7], "1000 to 1100": [5.1, 0.251, 0.7, 0.14, 9.8], "1100 to 1200": [2.2, 0.143, 0.1, 0.05, 3.3], "1200 to 1300": [0.4, 0.048, 0.0, 0.02, 0.8]}}, "dielectric_response": {"method": "Perturbation theory in r²SCAN+rVV10 by our DFT code, on a shifted 2×2×2 mesh, with the ions' part from the harmonic modes at Γ. One soft mode can dominate that part in a cell, so these are medians over every cell.", "known_error": "These weren't themselves checked against measurements. In 356 oxide cells both constants were a median 2% above those of a method in VASP, whose static constant erred by about 25% against measured oxides. That one was 1.6 to 1.8 times too high for five of nine films with much La or Zr, and only 0.4 to 0.6 of the four highest measured constants, those of Nb₂O₅, SrTa₂O₆, LaLuO₃ and a bismuth borate.", "electronic_dielectric_constant": 3.45, "static_dielectric_constant": 9.18, "mean_born_charges_e": {"Al": 2.75, "Ca": 2.45, "N": -2.32, "O": -1.98, "Si": 3.08}}, "run_times": ["r²SCAN+rVV10 relaxation, perturbation theory with a field and Allen–Feldman sums in our DFT code, 6 runs (100 to 103 atoms): 341 to 474 s each on 16 vCPUs (AMD EPYC)."]}